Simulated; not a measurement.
{"formula": "FeNiAu2", "space_group": "P4mm", "property": "magnetocrystalline anisotropy and orbital moments", "method": {"name": "r²SCAN with spin–orbit coupling, in the projected form, by second variation, summed by tetrahedra", "program": "dft", "known_error": "On 20 ferromagnetic metals in our tests, given their measured structures and orders, it had the measured easy direction for 16 and the anisotropy constant within a factor of two for 10, but another order can reverse its sign. r²SCAN has no unique form for spins that can tilt. On 60 random magnets with small cells, in the DFT code but with smearing, older PAW data and coarser k-meshes, the spin–orbit part in its multicollinear form, which we trust less, differed from the projected form's by a median of 21%, and had the other sign for 6. In the projected form, second variation came within 10% of self-consistent runs for 56 of the 58 of those that had both."}, "notes": ["With so heavy an element, second variation can be a third off a self-consistent result.", "The anisotropy is for 0 K, and includes the dipolar energy. We haven't tested the orbital moments against measurements.", "An element's sites are numbered as they come in the structure.", "The remaining notes are on the crystal's structure and ground state.", "r²SCAN puts the magnetic metals Cr, Fe and Co too low in energy beside many of their compounds, so one that has been made can seem unstable, most of all where that element is among its competing phases.", "r²SCAN can give a metal moments that are too large, or that the real one lacks, and can choose the wrong order."], "values": {"anisotropy_constant_MJ_per_m3": -0.79, "anisotropy_energy_meV_per_magnetic_atom": -0.14, "easy_plane_at_right_angles_to": "c", "direction_is_clear_of_the_k_point_error": true, "field_that_turns_it_out_of_the_plane_T": 2.6, "spin_magnetisation_T": 0.78, "orbital_moments_μB": {"spins along c": {"Fe": 0.047, "Ni": 0.058, "Au1": 0.002, "Au2": 0.026}, "spins along a": {"Fe": 0.035, "Ni": 0.05, "Au1": -0.005, "Au2": 0.025}}}, "structure": {"cell": {"a": 2.913, "c": 6.87}, "sites": [["Fe", "1a", 0, 0, 0], ["Ni", "1b", 0.5, 0.5, 0.1832], ["Au", "1a", 0, 0, 0.4321], ["Au", "1b", 0.5, 0.5, 0.7399]], "relaxed_in": "r²SCAN", "starting_structure": "a calculated one from the Alexandria database"}, "ground_state": {"method": "r²SCAN", "program": "dft", "energy_above_hull_meV_per_atom": 78, "magnetic_order": "ferromagnetic"}, "notes_on_the_results": {"notes": ["Spin–orbit coupling is added to the collinear state by second variation. In r²SCAN the spin moments within atomic spheres are Fe 3.20, Ni 0.76, Au2 0.05 μB. The magnetic atoms are taken to be those of Fe and Ni.", "The spins lie in the plane at right angles to c. Along c they cost 0.144 meV per magnetic atom more, so K = −0.79 MJ/m³, to within about 0.07 from the k-points and how they are summed.", "In meV per magnetic atom, the energy along a less that along c is made of −0.069 from spin–orbit coupling in second variation with smearing, −0.024 from removing the smearing and −0.051 from the dipolar fields between the atoms (without a sample's shape). Half the change in each element's spin–orbit energy is Fe +0.094, Ni +0.029, Au −0.168. That splits what two elements cause together equally between them, and would add up to the first part if second order were exact.", "Orbital moments are means over a site's atoms, projected on orthogonalised (Löwdin) atomic orbitals, in second variation, and positive where parallel to the atom's spin.", "As a magnet it has no easy axis, and so no magnetic hardness.", "The dipolar part is summed over the spin density of the run without spin–orbit coupling. It leaves out each atom's field on itself, taking an atom to be all the points that lie nearest to it. With touching spheres as the atoms, it would be −0.050 meV per magnetic atom, in place of −0.051.", "In its projected form, r²SCAN sees the spin density only along the direction that is being tested, so a tilt of the spins away from that direction has no exchange field.", "The finest k-mesh has 27,378 points. The directions' energies are summed on it by tetrahedra, which have no smearing but converge more slowly with the k-mesh. The density, the spin and orbital moments and the elements' shares have a Gaussian smearing of 0.1 eV. The PAW data and the cutoff, of 561 eV, are the defaults of the DFT code."]}, "run_times": {"this_property": ["r²SCAN single point (4 atoms, 1,014 k-points, spin-polarised): 48 s on 4 vCPUs (Intel Xeon).", "NumPy and SciPy, dipolar sum over the spin density: 3 s on 4 vCPUs (Intel Xeon).", "r²SCAN single point with force-theorem magnetic anisotropy, continued from the converged state, 2 runs (4 atoms, 1,014 k-points, spin-polarised): 9.9 min (8,112-point k-mesh for the non-self-consistent bands) and 14 min (27,378-point k-mesh for the non-self-consistent bands) on 4 vCPUs (Intel Xeon).", "Together these used 1.7 vCPU-hours."]}}